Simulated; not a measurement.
{"formula": "Dy2O3", "space_group": "Ia-3", "property": "relaxed structure and ground state", "method": {"name": "r²SCAN+D3", "program": "our DFT code", "in_general": "The crystal is relaxed with density functional theory in our DFT code, a plane-wave PAW code, using r²SCAN+D3, with spin. That is r²SCAN, a meta-GGA functional, with the D3(BJ) correction for dispersion forces. DFT starts from a learned potential's guess (PET-MAD or PET-OMat) where that lies near the starting structure, and from the starting structure too where the guess goes far. A few collinear magnetic orders are tried wherever a moment survives, and the relaxation keeps the starting symmetry unless such an order lowers it. All this is at 0 K, for perfectly ordered crystals, without zero-point energy, spin–orbit coupling or a Hubbard U. D3 adds an attraction between pairs of atoms, whose strength goes by their elements and their numbers of neighbours. It is used with Becke–Johnson damping and without its three-body term. D4 has one, but its pair terms differ too, since they depend on charges and have other fitted numbers. In the binding between layers, chains or molecules, that difference outweighed the triples in about half of 38 crystals that we compared. For some elements the pairs' strength can change abruptly with the number of neighbours, which put steps of up to 75 meV per atom in the energies of their measured crystals as we scaled the cells. Such steps turned up with Cr, Mn, Fe, Co, Ni, Ge, Mo, Tc, Ru, Pd, In, Sn, W, Re, Tl and Pb, though seldom with some of them.", "caveats": ["Holding 4f in the core leaves false steps in formation energy. Beyond La's own error against measurement, our sesquioxides in plain r²SCAN are bound too weakly by 0.4 eV for each Pr, 0.25 for Nd and 0.1 for Sm, and too strongly by up to 0.1 for Tb to Er and 0.2 for Tm.", "The steps are smaller in alloys. The energy above competing phases mostly cancels these steps. A frozen 4f shell overstates the lanthanides' contraction. In our r²SCAN tests against measured cells, insulators' volumes were typically 2% too large with Pr or Nd and 1 to 2% too small with Dy to Tm, against 0.5% too large with Y, La or Lu.", "Our PAW files hold the 4f electrons of Dy in the core, as those of a trivalent ion, so its 4f moments and levels are left out unless a method treats that shell by name."]}, "notes": ["Dy is calculated as trivalent, with its 4f electrons held in the core, so their moment and levels are left out. Its PAW file is pslibrary's, regenerated by Quantum ESPRESSO 7.5's atomic code with an added f projector that was set by agreement with VASP.", "Holding 4f in the core leaves false steps in formation energy. Beyond La's own error against measurement, our sesquioxides in plain r²SCAN are bound too weakly by 0.4 eV for each Pr, 0.25 for Nd and 0.1 for Sm, and too strongly by up to 0.1 for Tb to Er and 0.2 for Tm. Gd's and Lu's, with 4f in the valence, are 0.15 and 0.2 too weak on that scale. The steps are smaller in alloys. The energy above competing phases mostly cancels these steps. A frozen 4f shell overstates the lanthanides' contraction. In our r²SCAN tests against measured cells, insulators' volumes were typically 2% too large with Pr or Nd and 1 to 2% too small with Dy to Tm, against 0.5% too large with Y, La or Lu."], "structure": {"cell": {"a": 10.569}, "sites": [["Dy", "8a", 0, 0, 0], ["Dy", "24d", 0.2824, 0, 0.25], ["O", "48e", 0.0986, 0.1412, 0.6294]], "relaxed_in": "r²SCAN+D3", "starting_structure": "a calculated one from the Materials Project", "before_relaxation": {"space_group": "Ia-3", "cell": {"a": 10.665}, "sites": [["Dy", "8a", 0, 0, 0], ["Dy", "24d", 0.2821, 0, 0.25], ["O", "48e", 0.0989, 0.1411, 0.6293]]}}, "values": {"volume_Å3_per_atom": 14.76, "density_g_per_cm3": 8.39, "formation_energy_eV_per_atom": -3.945, "band_gap_eV": 4.53, "least_direct_gap_eV": 4.55, "magnetic_order_without_4f_moments": "none"}, "notes_on_the_results": {"notes": ["Relaxed Dy₂O₃: space group Ia-3, 40 atoms in the primitive cell, 14.76 Å³ per atom, 8.39 g/cm³", "Neighbours: Dy1 has 6 O at 2.28 Å [DyO₆ octahedron, angles 80 to 100°]. Dy2 has 6 O (2 at 2.24, 2 at 2.26 and 2 at 2.33 Å). O has 4 Dy at 2.24 to 2.33 Å. The shortest Dy–Dy distance is 3.50 Å.", "Formation energy: −3.945 eV per atom, from hcp Dy (space group P6_3/mmc, with weak ferromagnetic 5d moments in r²SCAN+D3) and O₂ molecules.", "Magnetism: no moments survive from a start with parallel spins. Dy's 4f moment is left out, since its 4f electrons are held in the core.", "Band gap (r²SCAN+D3): 4.53 eV, indirect, from a point near k = (0.5, 0, 0) to Γ. At their nearest, the two edges' k-points lie 0.30 Å⁻¹ apart. The least direct gap is 4.55 eV, at Γ. Here k is in the reciprocal axes of the conventional cell."]}, "run_times": {"this_calculation": ["The learned potential PET-OMat, first guess at the structure, which DFT may not use (40 atoms): 10 s on 4 vCPUs (Intel Xeon).", "Our DFT code, r²SCAN+D3 single point (40 atoms, 3×3×3 k-mesh, spin-polarised): 7 s on 16 vCPUs (AMD EPYC).", "Our DFT code, r²SCAN+D3 single point (40 atoms, 4×4×4 k-mesh): 36 s on 4 vCPUs (AMD EPYC).", "Our DFT code, r²SCAN+D3 relaxation (40 atoms, 3×3×3 k-mesh, 5 steps): 12 s on 16 vCPUs (AMD EPYC).", "Our DFT code, r²SCAN+D3 single point with band energies, 2 runs (40 atoms, 3×3×3 k-mesh): 7 s (bands at 12 k-points) and 11 s (bands at 26 k-points) on 16 vCPUs (AMD EPYC).", "s-dftd3, D3 dispersion energies at several volumes (40 atoms): 2 s on 4 vCPUs (Intel Xeon).", "Together these used 13 vCPU-minutes."]}}